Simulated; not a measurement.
{"formula": "Fe2Pd5Pt2", "space_group": "C2/m", "property": "magnetic ground state among collinear orders", "method": {"name": "r²SCAN", "program": "dft", "known_error": "On metals of V to Ni other than oxides and halides in our tests, it told rightly whether a magnet has a net moment or is an antiferromagnet in 82 of 96, made strong magnets' net moments 14% too large on average, and gave moments to 13 of 22 that have no magnetic order. Its competing phases and elements may have used any of our builds. Put on one zero, their energies agreed within 0.13 meV per atom in nine of ten, but about one magnetic run in fifty ended in another state."}, "notes": ["The moments are spins alone, and a site's is that within a sphere whose radius is about 0.4 of its atom's shortest bond.", "A label such as Pd1 counts that element's sites, in the structure's order.", "The values with spin–orbit coupling rest on a further run, with no atom moved and the spins started along c. All the others leave it out.", "Moments that are too large can reverse the polarisation's sign, as they do in iron.", "r²SCAN puts the magnetic metals Cr, Fe and Co too low in energy beside many of their compounds, so one that has been made can seem unstable, most of all where that element is among its competing phases.", "In our tests r²SCAN made most magnetic metals' net moments too large, a few by over half. A weak moment can be several times too large, and even a large one may not be real."], "caution": "Some of these results are doubtful; see the notes after them.", "values": {"magnetic_order": "ferromagnetic", "kind_of_order_is_decided_in_this_method": true, "net_moment_μB_per_formula_unit": 8.95, "magnetisation_T": 0.8, "site_moments_μB": {"Fe": 3.49, "Pd1": 0.34, "Pd2": 0.28, "Pd3": 0.32, "Pt": 0.38}, "spin_polarisation_at_fermi_level_percent": -48, "with_spin_orbit": {"sizes_of_spin_moments_μB": {"Fe": 3.48, "Pd": 0.29, "Pt": 0.35}, "net_spin_moment_μB_per_formula_unit": 8.78}, "without_it_on_the_same_k_points": {"sizes_of_spin_moments_μB": {"Fe": 3.49, "Pd": 0.3, "Pt": 0.38}, "net_spin_moment_μB_per_formula_unit": 8.92}, "list_of_orders": [{"order": "parallel spins", "energy_meV_per_magnetic_atom": 0}, {"order": "spins opposed in none of the Fe–Fe pairs at 2.85 Å, none at 4.76 Å and all at 5.46 Å", "energy_meV_per_magnetic_atom": 29}, {"order": "spins opposed in none of the Fe–Fe pairs at 2.85 Å, half at 4.76 Å and none at 5.46 Å", "energy_meV_per_magnetic_atom": 46}, {"order": "spins opposed in none of the Fe–Fe pairs at 2.85 Å, all at 4.76 Å and none at 5.46 Å", "energy_meV_per_magnetic_atom": 88}, {"order": "spins opposed in all of the Fe–Fe pairs at 2.85 Å, none at 4.76 Å and none at 5.46 Å", "energy_meV_per_magnetic_atom": 106}]}, "structure": {"cell": {"a": 8.727, "b": 3.79, "c": 8.307, "beta": 107.65}, "sites": [["Fe", "4i", 0.0015, 0, 0.6719], ["Pd", "2a", 0, 0, 0], ["Pd", "4i", 0.3352, 0, 0.1167], ["Pd", "4i", 0.3392, 0, 0.4453], ["Pt", "4i", 0.3375, 0, 0.7727]], "relaxed_in": "r²SCAN", "starting_structure": "a calculated one from the Alexandria database"}, "ground_state": {"method": "r²SCAN", "program": "dft", "energy_above_hull_meV_per_atom": 25}, "notes_on_the_results": {"notes": ["By their coarse meshes of k-points, the list's energies can be several meV off.", "The polarisation is averaged over about 0.1 eV, and is negative since it favours the minority spin.", "This is the lowest state found from 15 collinear starts. The list's distances and energies, per Fe, are from rougher runs with fewer k-points, on the structure relaxed from parallel spins. With the two compared states relaxed and with the full k-points, the best other state lies 27 meV per Fe higher. The list leaves out further states, from +98 up."]}}